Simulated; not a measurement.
{"property": "how strain changes a point defect's energies", "host": "fluorite-type CoSi2", "formula": "CoSi2", "defect": "a vacancy of Co", "symbol": "v_Co", "method": "Plane-wave PAW DFT, in a supercell of 96 sites with 6×6×6 k-points, Methfessel–Paxton smearing of 0.2 eV and the defect's own symmetry, at 0 K and without vibrations, dispersion or spin–orbit coupling. It started on that site and was rattled and relaxed, and no other site was searched. PBEsol relaxed the atoms to 0.005 eV/Å without strain, and to 0.01 at each strain of the series. r²SCAN and RPBE each moved the atoms again, without strain. Each method has its own lattice and elastic constants, and its cutoff's middle is 390 eV in PBEsol, 570 eV in r²SCAN and 390 eV in RPBE. Each relaxed cell was searched for lower electronic states of that symmetry. A strained one starts from the unstrained structure and magnetic order, so another form may come lower under strain. Dipoles come from the stress less the perfect supercell's, averaged over the defect's own symmetry.", "known_error": "On about 4×4×4 k-points the main method (PBEsol, or RPBE in Fe, Co and Ni) missed 63 measured volumes of solutes and vacancies in elemental metals by just over 25% of their mean size on average, with every clear sign right, which narrowly fails a mark that was set beforehand. It was worst in iron and for both vacancies that were checked, whose contractions came out about twice the measured ones. No compound was checked. The series' departures from straight lines depend on the k-mesh, and are unsure.", "definitions": "Strain and stress are positive in tension. The conventional cell's a lies along x and its b in the plane of x and y, and tensors are listed as xx, yy, zz, yz, xz and xy. The elastic dipole is minus the formation energy's slope in the strain, with the atoms' chemical potentials fixed. The relaxation volume is that energy's slope in the pressure, where 1 Å³ is 6.24 meV/GPa. It's the crystal's change of volume at a fixed number of sites. An atom's listed neighbours are only its nearest, and may leave out bonds that are over about a tenth longer. So these volumes and the series leave out the new site that a vacancy's atom may take elsewhere, which its formation volume and enthalpy would include. Under biaxial strain the crystal is a film on the named plane with a free face, and under uniaxial stress a bar along the named direction with free sides, both by linear elasticity.", "notes": [], "host_crystal": {"space_group": "Fm-3m", "a_b_c_Å": {"PBEsol": [5.312, 5.312, 5.312], "r²SCAN": [5.315, 5.315, 5.315], "RPBE": [5.391, 5.391, 5.391]}, "volume_per_atom_Å3": {"PBEsol": 12.49, "r²SCAN": 12.51, "RPBE": 13.05}, "bulk_modulus_GPa": {"PBEsol": 194, "r²SCAN": 197, "RPBE": 171}, "elastic_constants_in_PBEsol_GPa": {"C11": 263, "C12": 160, "C44": 96}}, "structure_in_PBEsol": {"point_group_within_0.04_Å": "m-3m", "in_words": "A site of Co, which in the perfect crystal has 8 neighbours at a mean 2.30 Å, is empty, with 8 Si at 2.26 Å from its middle.", "nearest_atoms_Å": ["Si 1.30 1.30 1.30", "Si -1.30 -1.30 -1.30", "Si 1.30 1.30 -1.30", "Si 1.30 -1.30 1.30", "Si -1.30 1.30 -1.30", "Si 1.30 -1.30 -1.30", "Si -1.30 -1.30 1.30", "Si -1.30 1.30 1.30"]}, "elastic_dipole_eV": {"PBEsol": [-5.3, -5.3, -5.3, 0.0, 0.0, 0.0], "r²SCAN": [-4.5, -4.5, -4.5, 0.0, 0.0, 0.0], "RPBE": [-5.2, -5.2, -5.2, 0.0, 0.0, 0.0]}, "relaxation_volume_Å3": {"PBEsol": -4.4, "r²SCAN": -3.7, "RPBE": -4.8}, "slopes_of_the_formation_energy": {"meV_per_%_of_biaxial_strain": {"(0 0 1)": {"PBEsol": 41, "r²SCAN": 36, "RPBE": 39}}, "meV_per_%_of_strain_under_uniaxial_stress": {"[1 0 0]": {"PBEsol": 13, "r²SCAN": 11, "RPBE": 12}}}, "agreement_of_the_methods": "Each of the defect's volumes and slopes has 3 methods. Of the 3 that aren't close to zero, they agree on every sign, and their range is a median 13% of the largest size.", "series_in_PBEsol": {"hydrostatic_pressure": {"volume_change_%": [-1.5, 0.0, 1.5], "pressure_GPa": [3.02, 0.0, -2.81], "defect": {"change_in_formation_energy_meV": [-86, 0, 72], "mean_distance_from_an_empty_site_of_Co_to_its_neighbours_Å": [2.238, 2.26, 2.283]}}, "biaxial_strain_on_(0 0 1)": {"strain_%": [-2.0, -1.0, 0.0, 1.0, 2.0], "stress_GPa": [-4.57, -2.27, 0.0, 2.28, 4.63], "volume_change_per_unit_strain": 0.78, "defect": {"change_in_formation_energy_meV": [-79, -41, 0, 40, 76], "mean_distance_from_an_empty_site_of_Co_to_its_neighbours_Å": [2.242, 2.25, 2.26, 2.273, 2.288]}}, "uniaxial_stress_along_[1 0 0]": {"strain_%": [-1.0, 0.0, 1.0], "stress_GPa": [-1.47, 0.0, 1.36], "volume_change_per_unit_strain": 0.24, "defect": {"change_in_formation_energy_meV": [-12, 0, 13], "mean_distance_from_an_empty_site_of_Co_to_its_neighbours_Å": [2.257, 2.26, 2.264]}}}, "run_times": ["PBEsol relaxation, in the DFT code (95 atoms): 18 s on 16 vCPUs (AMD EPYC).", "PBEsol relaxation and search for lower states of the perfect supercell, in the DFT code (96 atoms): 55 s on 16 vCPUs (AMD EPYC).", "PBEsol relaxation and search for lower states, in the DFT code (95 atoms): 123 s on 16 vCPUs (AMD EPYC).", "PBEsol relaxations and searches for lower states under strain of the perfect supercell, in the DFT code, 3 runs (96 atoms): 101 to 382 s each on 16 vCPUs (AMD EPYC).", "PBEsol relaxations and searches for lower states under strain, in the DFT code, 3 runs (95 atoms): 212 to 647 s each on 16 vCPUs (AMD EPYC).", "r²SCAN relaxation and search for lower states of the perfect supercell, in the DFT code (96 atoms): 144 s on 16 vCPUs (AMD EPYC).", "r²SCAN relaxation and search for lower states, in the DFT code (95 atoms): 334 s on 16 vCPUs (AMD EPYC).", "RPBE relaxation and search for lower states of the perfect supercell, in the DFT code (96 atoms): 84 s on 16 vCPUs (AMD EPYC).", "RPBE relaxation and search for lower states, in the DFT code (95 atoms): 181 s on 16 vCPUs (AMD EPYC)."]}